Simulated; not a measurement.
{"film": "organosilicate glass (SiCOH) with two methyl groups to three Si", "guest": "Hf", "method": "Plane-wave PAW DFT in our DFT code, at Γ, in fixed periodic cells with one added atom of the guest. Many starts were proposed by a learned potential, and r²SCAN found every structure here, with a cutoff of 330 eV, coarse grids and a held total spin. Energies are single points at those structures, with a free spin and the program's search for lower electronic states, in r²SCAN, r²SCAN+rVV10 and PBEsol at 570 eV, and in HSE06 and DD-PBE0 at 510 eV. (The cutoffs are smooth, and the program's warnings quote their upper ends, 10% higher.) Another method may prefer another site, spin or path than r²SCAN's. DD-PBE0 is PBE0 with 1/ε∞ of exact exchange, here 0.48. A full shell with a wide gap was tested for a magnetic state only in r²SCAN. There is no spin–orbit coupling, and no thermal or zero-point term. A cell's highest filled and lowest empty Kohn–Sham levels are given where they lie at the guest, shifted for its images, which can put them outside the gap.", "cells": "The film is modelled by 5 periodic cells, with no surface, which were chosen from 12 for a low energy and a wide gap. Each was built from chosen groups, with no dangling bond, by Wooten, Winer and Weaire's bond switching on our own rough springs, at a chosen 1.45 g/cm³, so its chemistry is assumed, and a deposited film has more defects. The learned potential PET-MAD-S 1.6 then relaxed each, with or without a brief anneal, and kept whichever of 50 or more local disturbances lowered it, and r²SCAN+rVV10 relaxed it to zero stress. This record uses 4 of them.", "check_against_measurements": "We found no measured energy of solution or charge level to check these against. Ten ions' bonds in silica, two silicate glasses and As₂Se₃ were a mean of 3.7% from those in X-ray absorption, and mostly too long, which missed our mark of 3%. The measured ions have compensating charges nearby, which these lack, and six are in a glass of another composition.", "known_errors": "Cells scatter by a median 0.14 eV, and in 10 trials another seed's first search moved the stablest energy by a mean of 0.15 eV (each about 6% of a typical one), and at worst by 0.65 eV. In cells four times as large, 9 energies at charge +1 moved by a mean of 0.02 eV (about 1%), 16 at +2 by 0.10 eV (2%), and 10 at higher charges by 0.25 eV (5%), and at worst by 0.53 eV. About a tenth of charged sites have a potential that is centred away from the guest, and can be further off. VASP's r²SCAN, at the same structures, differed from 21 energies of solution by a mean of 0.04 eV (1.5%). A search twice as hard found a site over 0.1 eV lower for 16 of 81 charges, and ended that much higher for 3. Real films have rarer and deeper sites, and other defects, than a few small cells do, and their density may differ.", "film_alone": {"atoms_in_a_cell": {"Si": 27, "C": 18, "O": 45, "H": 54}, "density_g_per_cm3": 1.6, "r²SCAN_permittivity_at_Γ_as_a_median_of_three_cells": {"static": 3.08, "optical": 2.09}, "gap_at_Γ_eV": {"r²SCAN": 6.3, "r²SCAN+rVV10": 6.16, "PBEsol": 5.66, "HSE06": 7.13, "DD-PBE0": 9.95}}, "definitions": "An energy of solution is that of moving one atom from its own crystal (hcp Hf, relaxed in each semilocal method on a dense mesh), or from the vacuum, to the lowest site found in a cell. Any electrons go to or from the middle of that method's gap. A real contact sets another Fermi level, and each eV higher adds the charge × 1 eV, so a negative energy needn't mean that the metal dissolves. A charge is the whole cell's, and needn't be the guest's oxidation state. Its images are corrected by Kumagai and Oba's scheme. Charges from 0 to +2 were tried. A learned potential relaxed over 100 starts in a cell, in its voids and its bonds, and at each charge r²SCAN relaxed the lowest few and some others. In cell 2 r²SCAN also started from low sites found there for Zr. In cell 3 r²SCAN also started from low sites found there for Zr. The guest replaces no atom, so a slow reaction with the film could end lower. A charge has values only if r²SCAN leaves no loose electron, hole or spin in the film in at least half of the cells, though the film's own bonds may take up or give a pair of electrons. A level under 0 or over the gap lies in a band. Two of the film's atoms count as bonded up to 0.33 Å over their covalent radii's sum, unless both are Si, Ge, B or P and they share two or more N, O or C neighbours. A bond is listed as broken or made only if their distance also changes by over 0.5 Å, and a metal's contacts with metals, Si or Ge aren't listed.", "stablest_charge_at_mid-gap": {"r²SCAN": "0", "r²SCAN+rVV10": "0", "PBEsol": "0", "HSE06": "0", "DD-PBE0": "+2"}, "its_mean_energy_of_solution_eV": {"from_its_crystal": {"r²SCAN": 0.83, "r²SCAN+rVV10": 0.83, "PBEsol": 1.03}, "from_the_free_atom": {"r²SCAN": -5.53, "r²SCAN+rVV10": -5.86, "PBEsol": -6.03, "HSE06": -5.12, "DD-PBE0": -5.1}}, "references'_moments_μB": {"the_free_atom": 2.0}, "mean_charge_levels_over_the_valence_edge_eV": {"r²SCAN": {"+2/0": 2.64}, "r²SCAN+rVV10": {"+2/0": 2.68}, "PBEsol": {"+2/0": 2.41}, "HSE06": {"+2/0": 3.3}, "DD-PBE0": {"+2/0": 5.06}}, "methods_agree_on": {"the_stablest_charge": false, "the_sign_from_its_crystal": true, "the_sign_from_the_free_atom": true}, "by_charge": {"0": {"mean_from_its_crystal_eV": {"r²SCAN": 0.83, "r²SCAN+rVV10": 0.83, "PBEsol": 1.03}, "mean_from_the_free_atom_eV": {"r²SCAN": -5.53, "r²SCAN+rVV10": -5.86, "PBEsol": -6.03, "HSE06": -5.12, "DD-PBE0": -4.93}, "r²SCAN_lowest_sites": {"cell 1": {"from_its_crystal_eV": 1.17, "film's_bonds_changed": {"broken": {"Si–O": 3, "C–H": 1}, "made": {"Si–C": 1, "Si–H": 1}}, "neighbours_Å": "O 1.91, O 1.95, O 1.97, O 2.13", "guest's_Bader_charge_e": 2.54, "cell's_moment_μB": 0, "highest_filled_level": {"over_the_film's_valence_edge_eV": 2.24, "share_on_the_guest": 0.15}, "lowest_empty_level": {"over_the_film's_valence_edge_eV": 6.2, "share_on_the_guest": 0.34}, "atoms_within_3.6_Å_of_the_guest_xyz": "O 1.77 -0.22 0.69; O -1.02 -1.66 0.05; O -0.86 1.28 1.22; O 0.03 1.67 -1.32; Si 0.70 0.46 -2.50; Si -0.98 -2.70 -1.20; O 0.60 -2.86 -1.59; H 1.04 -2.55 1.93; Si 2.93 0.48 1.58; Si -1.13 1.89 2.66"}, "cell 2": {"from_its_crystal_eV": 0.29, "film's_bonds_changed": {"broken": {"Si–O": 7, "C–H": 1}, "made": {"Si–O": 3, "Si–Si": 1, "Si–C": 1, "Si–H": 1}}, "neighbours_Å": "O 1.92, O 1.92, O 1.94, O 1.97", "guest's_Bader_charge_e": 2.67, "cell's_moment_μB": 0, "atoms_within_3.6_Å_of_the_guest_xyz": "O -1.03 1.51 -0.56; O -1.05 -0.74 1.42; O 1.61 0.74 0.79; O 0.14 -1.19 -1.56; Si -2.09 2.44 0.24; Si 1.35 -1.64 -2.52; Si 2.20 2.21 1.16; Si -2.30 -1.34 2.28"}, "cell 3": {"from_its_crystal_eV": 1.29, "film's_bonds_changed": {"broken": {"Si–O": 2, "C–H": 2}, "made": {"Si–H": 1, "Si–C": 1}}, "neighbours_Å": "H 1.84, O 1.92, O 1.96, C 2.24, O 2.42", "guest's_Bader_charge_e": 2.48, "cell's_moment_μB": 0, "highest_filled_level": {"over_the_film's_valence_edge_eV": 1.1, "share_on_the_guest": 0.13}, "lowest_empty_level": {"over_the_film's_valence_edge_eV": 6.2, "share_on_the_guest": 0.43}, "atoms_within_3.6_Å_of_the_guest_xyz": "H 0.40 1.42 1.11; O 1.63 -0.25 -1.00; O -1.22 0.35 -1.49; C -0.14 -1.86 1.24; O -2.19 -0.20 1.01; H 0.42 -1.50 2.12; H 0.28 -2.81 0.91; Si -1.94 -1.79 1.44; H -2.67 2.11 0.28; Si 2.46 -0.30 -2.39; Si -1.67 1.17 -2.79; Si -3.39 0.85 0.50"}, "cell 4": {"from_its_crystal_eV": 0.59, "film's_bonds_changed": {"broken": {"Si–O": 3, "C–H": 1}, "made": {"Si–C": 1, "Si–H": 1}}, "neighbours_Å": "O 1.90, O 1.91, O 1.92, Si 2.76", "guest's_Bader_charge_e": 2.42, "cell's_moment_μB": 0, "highest_filled_level": {"over_the_film's_valence_edge_eV": 1.71, "share_on_the_guest": 0.25}, "lowest_empty_level": {"over_the_film's_valence_edge_eV": 5.81, "share_on_the_guest": 0.42}, "atoms_within_3.6_Å_of_the_guest_xyz": "O -1.03 1.29 -0.94; O -0.99 -1.63 -0.09; O 0.24 0.35 1.87; Si 2.48 0.16 -1.21; H 3.00 1.42 -0.57; Si -2.20 -2.42 -0.84; Si -1.92 2.65 -0.96; H -3.15 -0.24 1.46; Si -0.02 0.74 3.43"}}}, "+1": {"mean_from_its_crystal_eV": {"r²SCAN": 1.74, "r²SCAN+rVV10": 1.6, "PBEsol": 1.93}, "mean_from_the_free_atom_eV": {"r²SCAN": -4.62, "r²SCAN+rVV10": -5.09, "PBEsol": -5.13, "HSE06": -4.42, "DD-PBE0": -4.68}, "r²SCAN_lowest_sites": {"cell 1": {"from_its_crystal_eV": 2.05, "charge_correction_in_that_eV": 0.52, "film's_bonds_changed": {"broken": {"C–H": 1}}, "neighbours_Å": "H 1.84, C 2.16, O 2.25, O 2.31, O 2.46, O 2.47", "guest's_Bader_charge_e": 1.97, "cell's_moment_μB": 1.0, "guest's_Hirshfeld_moment_μB": 0.74, "highest_filled_level": {"over_the_film's_valence_edge_eV": 3.02, "share_on_the_guest": 0.63}, "atoms_within_3.6_Å_of_the_guest_xyz": "H 0.88 1.53 0.51; C -0.34 1.13 -1.81; O -1.07 0.43 1.93; O 0.60 -2.02 -0.95; O -1.62 -1.85 0.12; O 1.21 -0.45 2.11; H 0.59 1.03 -2.40; H -1.15 0.64 -2.38; Si 0.11 0.29 3.10; Si -0.61 -3.05 -0.42; H 2.93 -0.09 -1.52; Si -0.65 2.92 -1.62; Si -2.72 0.61 2.06; Si 2.08 -2.38 -1.72"}, "cell 2": {"from_its_crystal_eV": 1.07, "charge_correction_in_that_eV": 0.51, "film's_bonds_changed": {"broken": {"Si–O": 2, "C–H": 1}, "made": {"Si–C": 1, "Si–H": 1}}, "neighbours_Å": "O 1.96, O 1.96, O 2.39, O 2.40, O 2.50, O 2.50, O 2.56", "guest's_Bader_charge_e": 2.21, "cell's_moment_μB": 1.0, "guest's_Hirshfeld_moment_μB": 0.7, "highest_filled_level": {"over_the_film's_valence_edge_eV": 3.33, "share_on_the_guest": 0.61}, "atoms_within_3.6_Å_of_the_guest_xyz": "O 0.93 -1.65 -0.50; O -0.96 -0.49 1.64; O -2.04 1.12 -0.55; O 1.34 1.22 -1.57; O -0.51 -0.09 -2.45; O 1.80 -0.26 1.72; O -0.52 2.27 1.07; Si -2.16 2.13 0.79; Si 0.86 0.57 -3.02; Si 0.59 -2.94 -1.40; Si -2.26 -0.16 2.53; Si 2.65 1.13 1.84; Si -1.51 -1.37 -2.84; O 3.12 1.57 0.35; O -0.86 -2.68 -2.16"}, "cell 3": {"from_its_crystal_eV": 1.81, "charge_correction_in_that_eV": 0.55, "film's_bonds_changed": {"broken": {"Si–O": 2, "C–H": 1}, "made": {"Si–C": 1, "Si–H": 1}}, "neighbours_Å": "O 1.91, O 1.92, O 2.20, O 2.28, O 2.94", "guest's_Bader_charge_e": 2.17, "cell's_moment_μB": 1.0, "guest's_Hirshfeld_moment_μB": 0.71, "highest_filled_level": {"over_the_film's_valence_edge_eV": 2.86, "share_on_the_guest": 0.61}, "lowest_empty_level": {"over_the_film's_valence_edge_eV": 4.83, "share_on_the_guest": 0.33}, "atoms_within_3.6_Å_of_the_guest_xyz": "O 1.15 -1.45 -0.49; O -1.91 -0.21 -0.01; O -0.13 1.33 -1.75; O 0.82 2.10 0.35; O -0.86 1.72 2.23; Si 0.65 2.72 -1.19; Si 0.61 2.41 2.01; H -1.06 -1.70 -2.56; O -0.53 -1.83 2.73; Si -0.49 0.58 -3.28; Si -3.35 0.48 -0.35; Si 2.27 -2.27 -1.34; H 2.26 0.68 2.65"}, "cell 4": {"from_its_crystal_eV": 2.02, "charge_correction_in_that_eV": 0.51, "film's_bonds_changed": {"broken": {"Si–O": 1}}, "neighbours_Å": "O 1.91, O 2.16, O 2.27, O 2.28, O 2.30, O 2.31", "guest's_Bader_charge_e": 2.21, "cell's_moment_μB": 1.0, "guest's_Hirshfeld_moment_μB": 0.72, "highest_filled_level": {"over_the_film's_valence_edge_eV": 2.73, "share_on_the_guest": 0.62}, "lowest_empty_level": {"over_the_film's_valence_edge_eV": 4.7, "share_on_the_guest": 0.47}, "atoms_within_3.6_Å_of_the_guest_xyz": "O -0.69 1.77 -0.20; O 0.60 -1.68 1.21; O -1.57 -0.52 1.56; O -0.08 -1.15 -1.96; O 1.76 0.35 -1.43; O 0.48 0.61 2.18; Si -0.24 -0.88 2.70; Si 1.47 -0.88 -2.51; H 2.58 -0.59 1.67; O -2.53 -0.24 -2.19; Si -0.94 3.16 0.60; Si -1.60 -1.46 -2.68; Si -2.87 -1.49 1.31; Si 0.90 2.13 2.66; Si 2.67 1.79 -1.56"}}}, "+2": {"mean_from_its_crystal_eV": {"r²SCAN": 1.85, "r²SCAN+rVV10": 1.63, "PBEsol": 1.87}, "mean_from_the_free_atom_eV": {"r²SCAN": -4.51, "r²SCAN+rVV10": -5.05, "PBEsol": -5.19, "HSE06": -4.59, "DD-PBE0": -5.1}, "r²SCAN_lowest_sites": {"cell 1": {"from_its_crystal_eV": 2.05, "charge_correction_in_that_eV": 2.05, "film's_bonds_changed": {"broken": {"C–H": 1}}, "neighbours_Å": "H 1.81, C 2.12, O 2.16, O 2.20, O 2.21, O 2.29", "guest's_Bader_charge_e": 2.47, "cell's_moment_μB": 0, "highest_filled_level": {"over_the_film's_valence_edge_eV": -1.79, "share_on_the_guest": 0.15}, "lowest_empty_level": {"over_the_film's_valence_edge_eV": 2.86, "share_on_the_guest": 0.58}, "atoms_within_3.6_Å_of_the_guest_xyz": "H 1.72 0.27 -0.51; C -0.72 1.37 -1.46; O 0.48 -1.81 -1.07; O -1.12 0.80 1.72; O 1.19 0.26 1.84; O -1.68 -1.55 -0.02; H -0.11 1.01 -2.31; H -1.74 0.97 -1.63; Si -0.83 -2.82 -0.73; Si 0.01 0.65 2.98; Si 1.95 -2.23 -1.89; Si -2.78 0.96 1.93; Si 2.79 -0.19 2.19"}, "cell 2": {"from_its_crystal_eV": 1.12, "charge_correction_in_that_eV": 2.03, "film's_bonds_changed": {"broken": {"Si–O": 2, "C–H": 1}, "made": {"Si–C": 1, "Si–H": 1}}, "neighbours_Å": "O 1.89, O 1.92, O 2.21, O 2.32, O 2.33, O 2.44, O 2.54", "guest's_Bader_charge_e": 2.74, "cell's_moment_μB": 0, "lowest_empty_level": {"over_the_film's_valence_edge_eV": 2.95, "share_on_the_guest": 0.61}, "atoms_within_3.6_Å_of_the_guest_xyz": "O 0.51 -1.74 -0.53; O -1.05 -0.58 1.49; O 1.73 -0.03 1.37; O -1.99 1.05 -0.58; O 1.29 1.17 -1.54; O -0.47 2.15 1.06; O -0.54 -0.13 -2.47; Si -2.12 2.09 0.74; Si 0.82 0.57 -3.03; H 1.27 -2.54 1.74; Si -2.30 -0.20 2.49; Si 0.41 -3.02 -1.55; Si 2.64 1.35 1.73; Si 2.13 -1.49 2.30; O 3.00 1.96 0.29"}, "cell 3": {"from_its_crystal_eV": 1.93, "charge_correction_in_that_eV": 2.08, "film's_bonds_changed": {"broken": {"Si–O": 2, "C–H": 1}, "made": {"Si–C": 1, "Si–H": 1}}, "neighbours_Å": "O 1.87, O 1.90, O 2.14, O 2.23, O 2.23", "guest's_Bader_charge_e": 2.69, "cell's_moment_μB": 0, "lowest_empty_level": {"over_the_film's_valence_edge_eV": 2.92, "share_on_the_guest": 0.6}, "atoms_within_3.6_Å_of_the_guest_xyz": "O -1.82 -0.30 -0.33; O 1.11 -1.38 -0.68; O -0.02 1.08 -1.84; O -0.25 1.10 1.93; O 1.14 1.92 0.13; Si 0.85 2.49 -1.44; Si 1.04 2.20 1.80; O -0.31 -1.94 2.52; Si -3.32 0.38 -0.57; H -1.03 -1.89 -2.63; Si -0.44 0.36 -3.42; Si 2.27 -2.26 -1.50"}, "cell 4": {"from_its_crystal_eV": 2.32, "charge_correction_in_that_eV": 2.03, "film's_bonds_changed": {"broken": {"Si–O": 1}}, "neighbours_Å": "O 1.88, O 2.15, O 2.16, O 2.22, O 2.29, O 2.29, O 2.29", "guest's_Bader_charge_e": 2.74, "cell's_moment_μB": 0, "highest_filled_level": {"over_the_film's_valence_edge_eV": -0.93, "share_on_the_guest": 0.01}, "lowest_empty_level": {"over_the_film's_valence_edge_eV": 2.74, "share_on_the_guest": 0.61}, "atoms_within_3.6_Å_of_the_guest_xyz": "O -0.39 1.84 -0.12; O 0.76 -1.60 1.22; O -1.39 -0.47 1.58; O -1.75 -0.49 -1.29; O 0.39 -1.42 -1.75; O 0.78 0.66 2.05; O 1.89 0.42 -1.23; Si 0.07 -0.78 2.72; Si 1.87 -0.87 -2.30; Si -1.16 -1.70 -2.33; H 2.92 -0.64 1.15; Si -0.63 3.24 0.70; Si -2.71 -1.50 1.60; Si -3.36 -0.06 -0.90"}}}}, "doubts": ["The cells are too small for a higher charge, which may be stabler.", "Some of these results are doubtful; see the notes after them."], "notes_on_the_results": {"doubts": ["No lower charge than the stablest was tried."]}, "run_times": ["the guest's starting places, by geometry alone, 4 runs: 13 to 14 s each on 4 vCPUs (AMD EPYC 9755).", "relaxations with a learned potential, and not DFT, 24 runs (145 atoms): 9 to 42 s each on one shared H100.", "relaxations at each charge, in r²SCAN at the searches' cutoff, in our DFT code, 4 runs (145 atoms): 145 to 202 s each on one H100.", "relaxations at each charge, in r²SCAN at the searches' cutoff, in our DFT code, 10 runs (145 atoms): 188 to 896 s each on 4 vCPUs (AMD EPYC, AMD EPYC 9755, Intel Xeon).", "single points in r²SCAN, then r²SCAN+rVV10, then PBEsol, with the search for lower states, in our DFT code, 16 runs (144 to 145 atoms): 49 to 351 s each on 8 vCPUs (AMD EPYC, AMD EPYC 9755).", "single points in HSE06, then DD-PBE0, with the search for lower states, in our DFT code, 4 runs (144 atoms): 18 to 22 s each on one H200.", "relaxations of the film with the guest taken out, in r²SCAN at the searches' cutoff, in our DFT code, 8 runs (144 atoms): 620 to 1,674 s each on 4 vCPUs (AMD EPYC 9755).", "single points in r²SCAN, with the search for lower states, in our DFT code, 8 runs (144 atoms): 47 to 197 s each on 8 vCPUs (AMD EPYC 9755).", "single points in HSE06, then DD-PBE0, with the search for lower states, in our DFT code, 12 runs (145 atoms): 28 to 37 s each on one H100.", "the free atom in r²SCAN, in our DFT code (1 atoms): 132 s on 8 vCPUs (AMD EPYC).", "the free atom in r²SCAN+rVV10, in our DFT code (1 atoms): 177 s on 8 vCPUs (AMD EPYC).", "the free atom in PBEsol, in our DFT code (1 atoms): 54 s on 8 vCPUs (AMD EPYC).", "the free atom in HSE06, in our DFT code (1 atoms): 108 s on 8 vCPUs (AMD EPYC).", "the free atom in DD-PBE0, in our DFT code (1 atoms): 169 s on 8 vCPUs (AMD EPYC 9755).", "the guest's own crystal, relaxed in r²SCAN, in our DFT code (2 atoms): 23 s on 8 vCPUs (AMD EPYC).", "the guest's own crystal, relaxed in r²SCAN+rVV10, in our DFT code (2 atoms): 26 s on 8 vCPUs (AMD EPYC).", "the guest's own crystal, relaxed in PBEsol, in our DFT code (2 atoms): 13 s on 8 vCPUs (AMD EPYC)."]}